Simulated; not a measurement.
{"formula": "BiGa2O2(AsO4)", "space_group": "C2/c", "property": "Seebeck coefficient against doping and temperature", "of": {"carriers": "holes"}, "method": {"name": "Boltzmann equation at a constant relaxation time, on r²SCAN's bands with spin–orbit coupling", "program": "The DFT code and BoltzTraP2 26.3.1", "known_error": "In our only tests with gaps over 1 eV in r²SCAN, on three oxides and TiCoSb, whose gaps reach 2.2 eV, it fell short of all 14 measured coefficients, typically by a third."}, "notes": ["BoltzTraP2 interpolated the bands from 191 k-points that symmetry leaves distinct, and misses further points near the edges by about 1 meV.", "Each mass is that of one parabolic band with as many holes and the same conductivity or Seebeck coefficient.", "The values without an axis are for grains of all orientations side by side. In so low a symmetry the axes are the conductivity's principal ones, which are found anew at each doping and temperature.", "While one sign of carrier conducts, the coefficient depends on how the relaxation time changes with energy, and not on its length. The second set of values has scattering in proportion to the density of states, which in doped crystals missed measurements by more, nearly always falling short, and sometimes had the wrong sign.", "Doping only moves the Fermi level in the static crystal's bands, which is crude at 10²¹ per cm³. Phonon drag and polarons are left out, and whether the crystal can be so doped or so heated isn't calculated.", "The remaining notes are on the crystal's structure and ground state.", "With spin–orbit coupling a gap in r²SCAN is usually too narrow, so it needn't be nearer the real one than the gap without."], "caution": "Some of these results are doubtful; see the notes after them.", "values": {"net_doping_per_cm3": [1e+18, 1e+19, 1e+20, 1e+21], "seebeck_coefficient_microvolt_per_K": {"300 K": [707, 509, 312, 124], "600 K": [775, 576, 378, 184], "900 K": [808, 609, 411, 213]}, "seebeck_coefficient_with_scattering_by_density_of_states_microvolt_per_K": {"300 K": [664, 466, 274, 122], "600 K": [765, 567, 370, 182], "900 K": [800, 602, 404, 207]}, "seebeck_coefficient_by_axis_microvolt_per_K": {"best conducting": {"300 K": [719, 521, 325, 144], "600 K": [794, 596, 398, 202], "900 K": [822, 623, 425, 225]}, "second": {"300 K": [686, 487, 289, 89], "600 K": [733, 534, 336, 135], "900 K": [768, 569, 371, 174]}, "third": {"300 K": [716, 517, 318, 114], "600 K": [763, 565, 366, 170], "900 K": [798, 600, 401, 205]}}, "conductivity_over_relaxation_time_1e18_per_ohm_m_s": {"300 K": [0.0066, 0.066, 0.65, 5.7], "600 K": [0.0054, 0.054, 0.54, 5.0], "900 K": [0.0049, 0.048, 0.48, 4.6]}, "conductivity_over_relaxation_time_by_axis_1e18_per_ohm_m_s": {"best conducting": {"300 K": [0.011, 0.11, 1.1, 10], "600 K": [0.01, 0.1, 1.0, 10], "900 K": [0.0099, 0.099, 0.99, 9.8]}, "second": {"300 K": [0.0067, 0.067, 0.66, 5.1], "600 K": [0.0042, 0.042, 0.42, 3.4], "900 K": [0.0031, 0.031, 0.31, 2.7]}, "third": {"300 K": [0.0023, 0.023, 0.23, 1.9], "600 K": [0.0018, 0.018, 0.18, 1.6], "900 K": [0.0016, 0.016, 0.15, 1.4]}}, "fermi_level_below_the_valence_band_top_eV": {"300 K": [-0.15, -0.09, -0.03, 0.05], "600 K": [-0.36, -0.24, -0.12, 0.02], "900 K": [-0.58, -0.4, -0.22, -0.02]}, "conductivity_mass_in_electron_masses": {"300 K": [4.3, 4.3, 4.4, 5.0], "600 K": [5.2, 5.2, 5.3, 5.6], "900 K": [5.8, 5.8, 5.8, 6.1]}, "seebeck_mass_in_electron_masses": {"300 K": [5.2, 5.2, 5.2, 4.7], "600 K": [4.4, 4.4, 4.4, 4.2], "900 K": [3.8, 3.8, 3.8, 3.6]}, "highest_power_factor_over_relaxation_time_1e10_W_per_m_K2_s": {"300 K": 9.7, "600 K": 17, "900 K": 21}, "doping_at_that_power_factor_per_cm3": {"300 K": 5e+20, "600 K": 1e+21, "900 K": 1e+21}, "seebeck_coefficient_at_that_power_factor_microvolt_per_K": {"300 K": 175, "600 K": 184, "900 K": 213}, "gap_of_these_bands_eV": 2.46}, "structure": {"cell": {"a": 10.333, "b": 9.871, "c": 5.638, "beta": 103.35}, "sites": [["Bi", "4e", 0, 0.1662, 0.25], ["Ga", "8f", 0.2225, 0.1014, 0.7994], ["As", "4e", 0, 0.6431, 0.25], ["O", "8f", 0.1095, 0.2414, 0.6458], ["O", "8f", 0.1116, 0.3281, 0.1025], ["O", "8f", 0.1661, 0.0193, 0.0472]], "relaxed_in": "r²SCAN", "starting_structure": "a calculated one from the Alexandria database"}, "ground_state": {"method": "r²SCAN", "program": "dft", "energy_above_hull_meV_per_atom": 70, "magnetic_order": "none"}, "notes_on_the_results": {"notes": ["The bands have a gap of 2.46 eV, against a gap of 2.68 eV without spin–orbit coupling.", "Within 0.3 eV of their top, the valence bands have maxima at the zone-boundary point k = (1, 0, 0) (one valley) and at Γ (one valley, 0.19 eV lower). Here k is in the reciprocal axes of the conventional cell. Valleys with a barrier of under 15 meV between them count as one.", "The highest power factor is sought among the dopings of 10¹⁷ to 10²¹ per cm³ that give the coefficient the carriers' own sign, and leave the Fermi level within 0.5 eV of the gap. At 600 and 900 K it is still rising at one of those limits.", "The remaining notes are on the crystal's structure and ground state.", "Without spin–orbit coupling, a wide gap in r²SCAN of an oxide of Bi is typically within about 10% of the measured edge of absorption."]}, "run_times": {"this_property": ["r²SCAN+SOC single point with band energies, 3 runs (20 atoms, 36 k-points): from 17 s (bands at 47 k-points) to 39 s (bands at 130 k-points) on 16 vCPUs, summing to 89 s.", "BoltzTraP2, band interpolation and Boltzmann transport (20 atoms, 8 bands, 191 irreducible k-points): 4 s on 4 vCPUs (AMD EPYC).", "BoltzTraP2, band interpolation and search for valleys (20 atoms, 8 bands, 191 irreducible k-points): 3 s on 4 vCPUs (AMD EPYC).", "Together these used 24 vCPU-minutes."]}}